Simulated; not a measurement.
{"material": "amorphous Ti₁O₁.₇₁N₀.₁₉ on InAs", "family": "amorphous insulators on silicon, germanium and other cubic channels", "design": {"channel": "InAs", "host": "Ti", "guest": null, "share": 0.4, "nitrogen": 0.1}, "what": "one periodic stack of amorphous Ti₁O₁.₇₁N₀.₁₉ and InAs(001), with two interfaces", "formula": "In48Ti55As40N12O104", "method": "A stack is periodic, with two abrupt interfaces on InAs(001), and has no native oxide, interlayer, hydrogen or fixed charge. Both of the channel's faces end in In. The insulator has just enough extra anions to take the electrons of the faces' cut bonds. The insulator was melted and quenched between the faces by the learned potential PET-MAD, with every mass set to 25 u, under restraints that keep the channel whole, its back bonds free of anions, the anions apart and the film unpolarised. Then r²SCAN relaxed it for up to about eight steps at one k-point, with the channel's inner planes held, and lined up the two sides by the potentials at their atoms. The insulator's edges are medians over 6 cells of the glass alone, which PET-MAD quenched and r²SCAN relaxed. They are from PBE0 with 1/ε∞ of exact exchange, in one snapshot of PET-MAD's zero-point and 300 K vibrations. The channel's edges are HSE06's at r²SCAN's lattice, with the valence edge raised as spin–orbit coupling raises r²SCAN's. The code is our DFT code, but for the channel's lattice and spin–orbit shift and the glass's ε∞, which are VASP's.", "check_against_measurements": {"summary": "This method failed its check, against internal photoemission from one group on 12 channels and photoemission from seven groups on silicon. Between channels, a change in the insulator's conduction edge over the channel's valence edge was 0.68 eV off (root mean square), where 0.5 was allowed and predicting no change gives 0.70. A change of insulator was 0.69 eV off for electrons, against 0.64, and 0.87 for holes, against 0.92. Without silica, both were about twice as far off as predicting no change. Against internal photoemission, the conduction edges of insulators other than silica lay 0.5 eV too low on silicon, on average, and 0.5 eV too high on germanium. Barriers for holes were 0.7 eV too high on average, and Al₂O₃'s and HfO₂'s on silicon 0.9 to 2.3 eV too high. Nine of the alloy channels weren't compared, SiGe among them. The channel's gap, which the barrier for electrons subtracts, is unchecked, as are the density, the permittivity and the bonds.", "properties": {}}, "caveats": ["The potential feels no long-range field, and it sets where the ions near the interface end up, and so the interface's dipole. Melting eight pairs again in r²SCAN moved their mean barriers by up to 0.7 eV, and the standard errors leave that out.", "A stack has a gap if r²SCAN gives it over 0.3 eV at its one k-point. The others are averaged in, and the mean is unsound if they are the majority.", "By our own rule, a cell is partly crystallised if its cations' strongest Bragg peak is over half a perfect crystal's. Glassy ones have 0.15 to 0.4 of it, and some lie between.", "The hybrid's gaps of these glasses can miss those of real films by about 2 eV either way. Silica's is 9.9 eV against a measured 8.9 (Afanas'ev and Stesmans, 2000)."], "this_stack": {"electron_barrier_ev": 1.822, "hole_barrier_ev": 1.853, "r2scan_gap_at_one_k_point_ev": 1.262}, "mean_of_all_stacks": {"electron_barrier_ev": 1.742, "hole_barrier_ev": 1.933, "percent_with_a_gap": 100.0}, "partly_crystallised": false, "strongest_bragg_peak_of_the_cations": 0.162, "mean_atom_of_the_channel_faces": {"bonds_to_insulator_anions": 2.312, "bonds_to_insulator_cations": 0.375, "bonds_along_the_face": 0.0, "share_with_under_four_bonds": 0.0}, "largest_force_left_ev_angstrom": 0.203, "quench_ps": 14.1, "structure_from_learned_potential": {"lattice_angstrom": [[12.219, 0.0, 0.0], [0.0, 12.219, 0.0], [0.0, 0.0, 33.113]], "sites_fractional": [["In", 0.0256, 0.0361, 0.4604], ["In", 0.2651, 0.2316, 0.4511], ["In", 0.9849, 0.4767, 0.4607], ["In", 0.2265, 0.7188, 0.4625], ["In", 0.5623, 0.0286, 0.4634], ["In", 0.7485, 0.2451, 0.4633], ["In", 0.504, 0.5014, 0.4664], ["In", 0.7447, 0.7365, 0.4588], ["As", 0.1321, 0.3738, 0.4163], ["As", 0.4018, 0.1121, 0.4126], ["As", 0.1288, 0.8775, 0.4199], ["As", 0.3786, 0.625, 0.417], ["As", 0.6186, 0.3695, 0.4162], ["As", 0.8841, 0.1374, 0.4138], ["As", 0.6313, 0.874, 0.4144], ["As", 0.8796, 0.6205, 0.4129], ["In", 0.0054, 0.2561, 0.367], ["In", 0.2546, 0.9981, 0.3701], ["In", 0.0038, 0.7547, 0.3698], ["In", 0.2547, 0.5048, 0.3691], ["In", 0.5017, 0.2521, 0.3668], ["In", 0.7571, 0.0041, 0.3694], ["In", 0.4987, 0.7517, 0.3691], ["In", 0.7458, 0.4961, 0.3697], ["As", 0.125, 0.125, 0.3229], ["As", 0.375, 0.375, 0.3229], ["As", 0.125, 0.625, 0.3229], ["As", 0.375, 0.875, 0.3229], ["As", 0.625, 0.125, 0.3229], ["As", 0.875, 0.375, 0.3229], ["As", 0.625, 0.625, 0.3229], ["As", 0.875, 0.875, 0.3229], ["In", 0.0, 0.0, 0.2767], ["In", 0.25, 0.25, 0.2767], ["In", 0.0, 0.5, 0.2767], ["In", 0.25, 0.75, 0.2767], ["In", 0.5, 0.0, 0.2767], ["In", 0.75, 0.25, 0.2767], ["In", 0.5, 0.5, 0.2767], ["In", 0.75, 0.75, 0.2767], ["As", 0.125, 0.375, 0.2306], ["As", 0.375, 0.125, 0.2306], ["As", 0.125, 0.875, 0.2306], ["As", 0.375, 0.625, 0.2306], ["As", 0.625, 0.375, 0.2306], ["As", 0.875, 0.125, 0.2306], ["As", 0.625, 0.875, 0.2306], ["As", 0.875, 0.625, 0.2306], ["In", 0.0, 0.25, 0.1845], ["In", 0.25, 0.0, 0.1845], ["In", 0.0, 0.75, 0.1845], ["In", 0.25, 0.5, 0.1845], ["In", 0.5, 0.25, 0.1845], ["In", 0.75, 0.0, 0.1845], ["In", 0.5, 0.75, 0.1845], ["In", 0.75, 0.5, 0.1845], ["As", 0.125, 0.125, 0.1384], ["As", 0.375, 0.375, 0.1384], ["As", 0.125, 0.625, 0.1384], ["As", 0.375, 0.875, 0.1384], ["As", 0.625, 0.125, 0.1384], ["As", 0.875, 0.375, 0.1384], ["As", 0.625, 0.625, 0.1384], ["As", 0.875, 0.875, 0.1384], ["In", 0.0041, 0.9948, 0.0926], ["In", 0.2531, 0.2524, 0.0914], ["In", 0.9973, 0.5028, 0.0941], ["In", 0.2516, 0.7485, 0.0895], ["In", 0.4949, 0.0072, 0.0929], ["In", 0.7483, 0.2499, 0.0921], ["In", 0.5054, 0.4935, 0.0891], ["In", 0.7478, 0.7492, 0.0935], ["As", 0.138, 0.3964, 0.0508], ["As", 0.3686, 0.1201, 0.0398], ["As", 0.116, 0.8709, 0.0415], ["As", 0.3705, 0.6181, 0.0404], ["As", 0.6133, 0.3485, 0.0436], ["As", 0.8838, 0.1236, 0.0459], ["As", 0.626, 0.8845, 0.0505], ["As", 0.865, 0.618, 0.0473], ["In", 0.0258, 0.2563, 0.0099], ["In", 0.2164, 0.0209, 0.9945], ["In", 0.9742, 0.7443, 0.998], ["In", 0.2057, 0.5376, 0.9898], ["In", 0.456, 0.2233, 0.9772], ["In", 0.7725, 0.9816, 0.0037], ["In", 0.4922, 0.7696, 0.006], ["In", 0.7742, 0.4516, 0.0088], ["Ti", 0.4187, 0.2326, 0.6749], ["Ti", 0.9997, 0.5094, 0.8571], ["O", 0.6331, 0.144, 0.8649], ["Ti", 0.2707, 0.0627, 0.6208], ["Ti", 0.7152, 0.5525, 0.622], ["Ti", 0.8028, 0.7516, 0.5558], ["O", 0.3481, 0.4009, 0.7472], ["Ti", 0.1429, 0.1259, 0.826], ["O", 0.9942, 0.1493, 0.831], ["Ti", 0.029, 0.6319, 0.6205], ["Ti", 0.5931, 0.6706, 0.7841], ["Ti", 0.5398, 0.7494, 0.592], ["O", 0.1207, 0.5391, 0.8881], ["O", 0.5701, 0.8225, 0.6406], ["O", 0.721, 0.0006, 0.9434], ["O", 0.7046, 0.0077, 0.6441], ["O", 0.731, 0.657, 0.7529], ["O", 0.8473, 0.6388, 0.5141], ["Ti", 0.8878, 0.3577, 0.9284], ["O", 0.2959, 0.184, 0.6521], ["O", 0.2451, 0.6678, 0.945], ["O", 0.8883, 0.4516, 0.8855], ["Ti", 0.7457, 0.5082, 0.5102], ["Ti", 0.8542, 0.0584, 0.8105], ["Ti", 0.9564, 0.1507, 0.8908], ["O", 0.8001, 0.4494, 0.641], ["Ti", 0.7169, 0.1216, 0.91], ["O", 0.5409, 0.2551, 0.7904], ["Ti", 0.7997, 0.3474, 0.6843], ["Ti", 0.0167, 0.6206, 0.5323], ["O", 0.917, 0.371, 0.9841], ["O", 0.5413, 0.9437, 0.7001], ["Ti", 0.523, 0.9869, 0.646], ["O", 0.0399, 0.2573, 0.6223], ["O", 0.3615, 0.4718, 0.5011], ["O", 0.4499, 0.0137, 0.9133], ["Ti", 0.0509, 0.3721, 0.5767], ["Ti", 0.5007, 0.875, 0.9186], ["Ti", 0.0122, 0.1832, 0.6704], ["O", 0.1129, 0.7394, 0.6498], ["O", 0.9365, 0.6425, 0.6647], ["O", 0.1529, 0.1308, 0.4842], ["O", 0.4184, 0.3716, 0.6558], ["O", 0.9217, 0.2703, 0.6974], ["O", 0.0884, 0.8772, 0.7146], ["N", 0.5117, 0.551, 0.8007], ["Ti", 0.9544, 0.1609, 0.5849], ["O", 0.3899, 0.377, 0.8205], ["O", 0.3203, 0.8009, 0.6892], ["Ti", 0.2399, 0.8397, 0.6449], ["Ti", 0.5316, 0.1335, 0.8281], ["Ti", 0.073, 0.9204, 0.9112], ["O", 0.9387, 0.0811, 0.6394], ["O", 0.0535, 0.3803, 0.8349], ["O", 0.251, 0.355, 0.8811], ["Ti", 0.6171, 0.8208, 0.697], ["O", 0.6916, 0.3976, 0.8036], ["O", 0.454, 0.0139, 0.5088], ["O", 0.7738, 0.1667, 0.7881], ["Ti", 0.8039, 0.792, 0.7704], ["Ti", 0.8234, 0.6136, 0.7077], ["Ti", 0.3262, 0.3822, 0.5412], ["O", 0.5365, 0.7153, 0.726], ["O", 0.1756, 0.1418, 0.8805], ["Ti", 0.9949, 0.7862, 0.6875], ["Ti", 0.6879, 0.2799, 0.7723], ["O", 0.9278, 0.681, 0.5809], ["O", 0.7381, 0.4266, 0.9462], ["O", 0.9931, 0.0438, 0.9256], ["O", 0.0721, 0.1051, 0.5623], ["O", 0.0475, 0.4892, 0.6142], ["N", 0.2163, 0.2444, 0.7978], ["O", 0.9361, 0.2857, 0.5574], ["Ti", 0.0933, 0.6656, 0.9152], ["Ti", 0.6234, 0.8836, 0.8264], ["Ti", 0.3569, 0.272, 0.7743], ["N", 0.3961, 0.1702, 0.85], ["O", 0.0157, 0.4748, 0.5281], ["O", 0.3974, 0.1985, 0.7284], ["Ti", 0.1958, 0.3782, 0.8293], ["N", 0.5399, 0.3774, 0.8787], ["Ti", 0.4388, 0.9937, 0.5607], ["Ti", 0.3564, 0.5159, 0.7826], ["Ti", 0.2921, 0.6565, 0.5669], ["O", 0.943, 0.007, 0.7675], ["O", 0.7513, 0.2386, 0.6454], ["O", 0.9876, 0.5746, 0.8059], ["O", 0.2866, 0.7748, 0.5998], ["O", 0.2041, 0.39, 0.9587], ["O", 0.8282, 0.8844, 0.5798], ["O", 0.0278, 0.8072, 0.9419], ["O", 0.6892, 0.3113, 0.7195], ["Ti", 0.3272, 0.0742, 0.8889], ["N", 0.3818, 0.9614, 0.6299], ["O", 0.807, 0.0894, 0.579], ["Ti", 0.2013, 0.1691, 0.538], ["O", 0.0934, 0.1153, 0.7081], ["O", 0.6451, 0.2528, 0.5742], ["Ti", 0.6045, 0.3886, 0.5668], ["O", 0.5409, 0.9999, 0.8083], ["O", 0.9623, 0.6623, 0.8807], ["O", 0.1462, 0.1728, 0.9753], ["O", 0.1284, 0.6485, 0.5683], ["O", 0.3289, 0.6274, 0.7473], ["O", 0.8247, 0.8286, 0.9779], ["O", 0.9206, 0.009, 0.5084], ["Ti", 0.7411, 0.828, 0.9307], ["O", 0.0651, 0.952, 0.8551], ["O", 0.612, 0.4147, 0.5118], ["O", 0.4077, 0.7859, 0.8925], ["O", 0.228, 0.5145, 0.8086], ["O", 0.2922, 0.9672, 0.8511], ["Ti", 0.7883, 0.0005, 0.5269], ["N", 0.1704, 0.7897, 0.8854], ["O", 0.1483, 0.7716, 0.7961], ["O", 0.4512, 0.6334, 0.5847], ["N", 0.3018, 0.0809, 0.5662], ["O", 0.3255, 0.2528, 0.5096], ["O", 0.9178, 0.7857, 0.8119], ["O", 0.5361, 0.1504, 0.6526], ["O", 0.6129, 0.2107, 0.9425], ["O", 0.7379, 0.8553, 0.7249], ["O", 0.8382, 0.4747, 0.7167], ["O", 0.7576, 0.9339, 0.8019], ["O", 0.4952, 0.3891, 0.9625], ["O", 0.6224, 0.8827, 0.8815], ["Ti", 0.1805, 0.8723, 0.8365], ["N", 0.1798, 0.3189, 0.5578], ["O", 0.5613, 0.0393, 0.5883], ["O", 0.7459, 0.6966, 0.9054], ["Ti", 0.6073, 0.3624, 0.931], ["O", 0.4535, 0.3756, 0.5724], ["O", 0.0271, 0.2815, 0.915], ["O", 0.6857, 0.6939, 0.5825], ["O", 0.0558, 0.6087, 0.9681], ["O", 0.3902, 0.8541, 0.9654], ["O", 0.65, 0.6019, 0.4807], ["O", 0.7559, 0.8406, 0.5114], ["O", 0.8318, 0.0694, 0.8662], ["Ti", 0.394, 0.3016, 0.8819], ["O", 0.7149, 0.7382, 0.8194], ["O", 0.4017, 0.5901, 0.6622], ["O", 0.5839, 0.4835, 0.6171], ["N", 0.3445, 0.2129, 0.9267], ["O", 0.738, 0.4869, 0.5653], ["Ti", 0.395, 0.6829, 0.7046], ["O", 0.1656, 0.0122, 0.7879], ["O", 0.2964, 0.5034, 0.5865], ["Ti", 0.188, 0.2713, 0.9305], ["O", 0.3001, 0.7057, 0.5176], ["Ti", 0.0196, 0.7036, 0.7854], ["O", 0.164, 0.9654, 0.6363], ["Ti", 0.6704, 0.1537, 0.6153], ["Ti", 0.42, 0.4894, 0.6216], ["Ti", 0.8407, 0.7383, 0.8645], ["O", 0.8514, 0.8625, 0.89], ["Ti", 0.5474, 0.4114, 0.8242], ["O", 0.8266, 0.407, 0.481], ["Ti", 0.2881, 0.7978, 0.9255], ["O", 0.7141, 0.6438, 0.6676], ["O", 0.8979, 0.8685, 0.6609], ["Ti", 0.8358, 0.9691, 0.6271], ["N", 0.7053, 0.0929, 0.4925], ["O", 0.2141, 0.954, 0.9348], ["Ti", 0.0753, 0.0025, 0.744], ["O", 0.4898, 0.8435, 0.5581], ["N", 0.9276, 0.724, 0.7366], ["N", 0.8289, 0.2226, 0.9158], ["O", 0.5244, 0.7895, 0.8025], ["O", 0.5983, 0.8048, 0.955], ["O", 0.0737, 0.6496, 0.4832]]}, "structure_after_r2scan": {"lattice_angstrom": [[12.219, 0.0, 0.0], [0.0, 12.219, 0.0], [0.0, 0.0, 33.113]], "sites_fractional": [["In", 0.027, 0.0349, 0.4586], ["In", 0.2646, 0.2315, 0.4511], ["In", 0.9777, 0.4711, 0.4634], ["In", 0.2229, 0.7229, 0.4628], ["In", 0.577, 0.0256, 0.4653], ["In", 0.7509, 0.2466, 0.4661], ["In", 0.5028, 0.5007, 0.4681], ["In", 0.7463, 0.7279, 0.4597], ["As", 0.1308, 0.3757, 0.418], ["As", 0.4023, 0.1082, 0.4143], ["As", 0.1302, 0.879, 0.4183], ["As", 0.3768, 0.6255, 0.4183], ["As", 0.6171, 0.367, 0.4182], ["As", 0.8835, 0.1404, 0.4142], ["As", 0.6341, 0.8698, 0.4153], ["As", 0.8809, 0.615, 0.4137], ["In", 0.0072, 0.2576, 0.3676], ["In", 0.2559, 0.0004, 0.3697], ["In", 0.0029, 0.7531, 0.3703], ["In", 0.2546, 0.5048, 0.3698], ["In", 0.4996, 0.25, 0.3679], ["In", 0.7572, 0.0043, 0.37], ["In", 0.4969, 0.7507, 0.3698], ["In", 0.7438, 0.4935, 0.3705], ["As", 0.125, 0.125, 0.3229], ["As", 0.375, 0.375, 0.3229], ["As", 0.125, 0.625, 0.3229], ["As", 0.375, 0.875, 0.3229], ["As", 0.625, 0.125, 0.3229], ["As", 0.875, 0.375, 0.3229], ["As", 0.625, 0.625, 0.3229], ["As", 0.875, 0.875, 0.3229], ["In", 0.0, 0.0, 0.2767], ["In", 0.25, 0.25, 0.2767], ["In", 0.0, 0.5, 0.2767], ["In", 0.25, 0.75, 0.2767], ["In", 0.5, 0.0, 0.2767], ["In", 0.75, 0.25, 0.2767], ["In", 0.5, 0.5, 0.2767], ["In", 0.75, 0.75, 0.2767], ["As", 0.125, 0.375, 0.2306], ["As", 0.375, 0.125, 0.2306], ["As", 0.125, 0.875, 0.2306], ["As", 0.375, 0.625, 0.2306], ["As", 0.625, 0.375, 0.2306], ["As", 0.875, 0.125, 0.2306], ["As", 0.625, 0.875, 0.2306], ["As", 0.875, 0.625, 0.2306], ["In", 0.0, 0.25, 0.1845], ["In", 0.25, 0.0, 0.1845], ["In", 0.0, 0.75, 0.1845], ["In", 0.25, 0.5, 0.1845], ["In", 0.5, 0.25, 0.1845], ["In", 0.75, 0.0, 0.1845], ["In", 0.5, 0.75, 0.1845], ["In", 0.75, 0.5, 0.1845], ["As", 0.125, 0.125, 0.1384], ["As", 0.375, 0.375, 0.1384], ["As", 0.125, 0.625, 0.1384], ["As", 0.375, 0.875, 0.1384], ["As", 0.625, 0.125, 0.1384], ["As", 0.875, 0.375, 0.1384], ["As", 0.625, 0.625, 0.1384], ["As", 0.875, 0.875, 0.1384], ["In", 0.0019, 0.9964, 0.0917], ["In", 0.2512, 0.2535, 0.091], ["In", 0.9948, 0.5048, 0.0936], ["In", 0.2501, 0.7486, 0.0886], ["In", 0.4932, 0.0083, 0.0924], ["In", 0.7474, 0.251, 0.0922], ["In", 0.5034, 0.4947, 0.0889], ["In", 0.7448, 0.752, 0.0932], ["As", 0.1351, 0.3974, 0.0504], ["As", 0.3634, 0.1197, 0.0395], ["As", 0.111, 0.8686, 0.0411], ["As", 0.3648, 0.615, 0.0392], ["As", 0.6074, 0.3461, 0.0448], ["As", 0.8796, 0.1244, 0.0451], ["As", 0.621, 0.8841, 0.0496], ["As", 0.8586, 0.6179, 0.0472], ["In", 0.0204, 0.2588, 0.009], ["In", 0.211, 0.018, 0.9944], ["In", 0.9643, 0.7457, 0.9975], ["In", 0.1936, 0.5368, 0.9878], ["In", 0.4421, 0.2204, 0.9756], ["In", 0.7638, 0.9843, 0.0024], ["In", 0.4821, 0.7712, 0.0055], ["In", 0.765, 0.4519, 0.0094], ["Ti", 0.3713, 0.2327, 0.6766], ["Ti", 0.9784, 0.5154, 0.857], ["O", 0.6131, 0.1546, 0.865], ["Ti", 0.2316, 0.0652, 0.6164], ["Ti", 0.6891, 0.5691, 0.6243], ["Ti", 0.7905, 0.7608, 0.5574], ["O", 0.3239, 0.4027, 0.7501], ["Ti", 0.123, 0.1276, 0.8269], ["O", 0.9754, 0.1517, 0.8341], ["Ti", 0.0164, 0.6465, 0.6193], ["Ti", 0.5753, 0.6734, 0.7819], ["Ti", 0.5226, 0.7604, 0.5881], ["O", 0.1011, 0.539, 0.8877], ["O", 0.5445, 0.8317, 0.6371], ["O", 0.7069, 0.0015, 0.9431], ["O", 0.7019, 0.0422, 0.6453], ["O", 0.7143, 0.6613, 0.7504], ["O", 0.8382, 0.6332, 0.5167], ["Ti", 0.8739, 0.3583, 0.9292], ["O", 0.2517, 0.1827, 0.6507], ["O", 0.2321, 0.6691, 0.945], ["O", 0.8716, 0.4552, 0.8873], ["Ti", 0.7385, 0.5076, 0.5149], ["Ti", 0.8367, 0.0586, 0.811], ["Ti", 0.9376, 0.1505, 0.8923], ["O", 0.7797, 0.4832, 0.6506], ["Ti", 0.7011, 0.1218, 0.9087], ["O", 0.5336, 0.267, 0.7911], ["Ti", 0.7866, 0.3707, 0.691], ["Ti", 0.0074, 0.6336, 0.5312], ["O", 0.907, 0.3718, 0.9847], ["O", 0.5259, 0.9375, 0.6993], ["Ti", 0.4872, 0.9865, 0.6484], ["O", 0.0344, 0.2806, 0.6251], ["O", 0.359, 0.4813, 0.5027], ["O", 0.435, 0.0156, 0.9135], ["Ti", 0.0483, 0.386, 0.5761], ["Ti", 0.488, 0.8774, 0.9183], ["Ti", 0.0034, 0.2075, 0.6734], ["O", 0.0985, 0.7432, 0.6522], ["O", 0.9109, 0.664, 0.6598], ["O", 0.1472, 0.1363, 0.4852], ["O", 0.3844, 0.3711, 0.6569], ["O", 0.9067, 0.2871, 0.7003], ["O", 0.0704, 0.8872, 0.7151], ["N", 0.4963, 0.5534, 0.8006], ["Ti", 0.9656, 0.1726, 0.5882], ["O", 0.3766, 0.3796, 0.8221], ["O", 0.2995, 0.8049, 0.6928], ["Ti", 0.2297, 0.8476, 0.6459], ["Ti", 0.5202, 0.1387, 0.8255], ["Ti", 0.0616, 0.9213, 0.911], ["O", 0.9278, 0.1084, 0.6427], ["O", 0.0295, 0.3851, 0.8345], ["O", 0.2307, 0.3542, 0.8813], ["Ti", 0.6037, 0.8133, 0.6938], ["O", 0.6822, 0.4027, 0.8144], ["O", 0.4715, 0.0526, 0.5107], ["O", 0.7574, 0.1693, 0.7906], ["Ti", 0.7852, 0.7946, 0.7678], ["Ti", 0.8097, 0.6225, 0.7039], ["Ti", 0.3211, 0.3905, 0.5419], ["O", 0.5174, 0.7158, 0.7248], ["O", 0.1668, 0.1392, 0.8803], ["Ti", 0.9787, 0.8005, 0.6852], ["Ti", 0.6817, 0.294, 0.7788], ["O", 0.9238, 0.7086, 0.5782], ["O", 0.7239, 0.426, 0.9477], ["O", 0.9786, 0.0424, 0.926], ["O", 0.0941, 0.1137, 0.574], ["O", 0.0285, 0.5033, 0.6136], ["N", 0.1937, 0.2507, 0.8007], ["O", 0.9432, 0.2905, 0.5565], ["Ti", 0.0788, 0.6681, 0.9143], ["Ti", 0.607, 0.884, 0.8254], ["Ti", 0.3323, 0.2737, 0.7775], ["N", 0.3816, 0.1724, 0.8462], ["O", 0.0154, 0.4851, 0.5275], ["O", 0.3586, 0.1986, 0.7301], ["Ti", 0.172, 0.3873, 0.8313], ["N", 0.5153, 0.3846, 0.8816], ["Ti", 0.4354, 0.0103, 0.5587], ["Ti", 0.3394, 0.5192, 0.7842], ["Ti", 0.2807, 0.6617, 0.5676], ["O", 0.9296, 0.0168, 0.7686], ["O", 0.7119, 0.2691, 0.6558], ["O", 0.9697, 0.5804, 0.8052], ["O", 0.2809, 0.7737, 0.6033], ["O", 0.187, 0.3858, 0.9587], ["O", 0.7897, 0.8943, 0.5816], ["O", 0.0131, 0.807, 0.9406], ["O", 0.6816, 0.3465, 0.7288], ["Ti", 0.3167, 0.0747, 0.8855], ["N", 0.3451, 0.968, 0.6353], ["O", 0.8418, 0.0851, 0.5752], ["Ti", 0.2018, 0.1785, 0.5369], ["O", 0.0789, 0.1304, 0.7106], ["O", 0.6319, 0.253, 0.5817], ["Ti", 0.5949, 0.3896, 0.5713], ["O", 0.5288, 0.0027, 0.8076], ["O", 0.9468, 0.668, 0.8798], ["O", 0.1376, 0.1688, 0.9751], ["O", 0.1182, 0.6582, 0.5688], ["O", 0.3085, 0.628, 0.7481], ["O", 0.8136, 0.8292, 0.9771], ["O", 0.9368, 0.9915, 0.5081], ["Ti", 0.7296, 0.8298, 0.9301], ["O", 0.0538, 0.9555, 0.8548], ["O", 0.6061, 0.413, 0.5163], ["O", 0.3967, 0.7849, 0.8933], ["O", 0.2151, 0.5225, 0.813], ["O", 0.282, 0.9621, 0.8508], ["Ti", 0.8038, 0.9971, 0.527], ["N", 0.1576, 0.7886, 0.8846], ["O", 0.1286, 0.776, 0.795], ["O", 0.441, 0.6394, 0.5836], ["N", 0.2993, 0.085, 0.5648], ["O", 0.322, 0.2604, 0.5099], ["O", 0.8995, 0.7882, 0.8095], ["O", 0.4987, 0.1561, 0.6605], ["O", 0.597, 0.2121, 0.9424], ["O", 0.72, 0.8589, 0.7227], ["O", 0.8428, 0.493, 0.7219], ["O", 0.7423, 0.936, 0.8015], ["O", 0.4843, 0.3893, 0.9668], ["O", 0.6068, 0.8861, 0.8806], ["Ti", 0.1664, 0.872, 0.8359], ["N", 0.1767, 0.3268, 0.5579], ["O", 0.5384, 0.0473, 0.5971], ["O", 0.7324, 0.6987, 0.9044], ["Ti", 0.5911, 0.3638, 0.933], ["O", 0.4427, 0.3794, 0.5755], ["O", 0.0105, 0.2781, 0.9159], ["O", 0.6688, 0.6987, 0.5815], ["O", 0.0438, 0.61, 0.9676], ["O", 0.3763, 0.856, 0.9662], ["O", 0.6453, 0.6, 0.4837], ["O", 0.7618, 0.8398, 0.5099], ["O", 0.8113, 0.0706, 0.8674], ["Ti", 0.3765, 0.3053, 0.8801], ["O", 0.6972, 0.74, 0.8176], ["O", 0.3815, 0.5936, 0.6627], ["O", 0.566, 0.4863, 0.6217], ["N", 0.332, 0.2137, 0.9252], ["O", 0.7254, 0.4893, 0.571], ["Ti", 0.3739, 0.6857, 0.7058], ["O", 0.1515, 0.0188, 0.7879], ["O", 0.2834, 0.5088, 0.5869], ["Ti", 0.1751, 0.2667, 0.9303], ["O", 0.2903, 0.715, 0.5188], ["Ti", 0.0013, 0.7072, 0.7827], ["O", 0.1353, 0.9581, 0.6321], ["Ti", 0.6303, 0.1739, 0.6299], ["Ti", 0.4018, 0.4905, 0.6237], ["Ti", 0.8234, 0.7416, 0.8627], ["O", 0.8339, 0.8659, 0.8881], ["Ti", 0.5331, 0.4177, 0.8269], ["O", 0.821, 0.4061, 0.4857], ["Ti", 0.2759, 0.7984, 0.9253], ["O", 0.6841, 0.6716, 0.6671], ["O", 0.8888, 0.8914, 0.6582], ["Ti", 0.8266, 0.9938, 0.6251], ["N", 0.7194, 0.0914, 0.4945], ["O", 0.2002, 0.9511, 0.9353], ["Ti", 0.0607, 0.0126, 0.7441], ["O", 0.4728, 0.8576, 0.5541], ["N", 0.91, 0.7303, 0.7333], ["N", 0.8113, 0.2235, 0.9176], ["O", 0.5069, 0.7909, 0.8016], ["O", 0.5861, 0.8079, 0.9546], ["O", 0.0667, 0.667, 0.484]]}, "definitions": "The barrier for holes is the channel's valence edge less the insulator's, and that for electrons is the insulator's conduction edge less the channel's. By our own rule, the glass's valence edge passes over one filled level for every 20 anions, which in oxides usually puts it 0.2 to 0.7 eV under the highest, and with nitrogen can put it further. Its conduction edge passes over up to as many empty levels that are spread over fewer than ten atoms.", "run_times": ["r²SCAN and HSE06 on the channel's crystal in our DFT code (8 atoms): 52 s on 16 vCPUs (AMD EPYC).", "melt, quench and vibrations of the glass with PET-MAD, 6 runs (105 atoms): 2,280 to 2,873 s each on 4 vCPUs (AMD EPYC).", "r²SCAN relaxation of the glass in our DFT code, 6 runs (105 atoms): 161 to 489 s each on 16 vCPUs (AMD EPYC).", "levels of the glass in our DFT code, once with HSE06 and twice with dielectric-dependent PBE0, 6 runs (105 atoms): 326 to 529 s each on 16 vCPUs (AMD EPYC, Intel Xeon).", "melt and quench of the insulator on the channel with PET-MAD, 10 runs (259 atoms): 923 to 1,930 s each on 16 vCPUs (AMD EPYC).", "r²SCAN relaxation of the stack in our DFT code, 10 runs (259 atoms): 457 to 975 s each on 16 vCPUs (Intel Xeon)."]}